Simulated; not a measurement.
{"material": "amorphous SiO₂/largely crystalline HfO₂ with an oxide layer of Ca, at 3.6×10¹⁴ cations/cm²", "family": "thinner and thicker dipole layers between amorphous silica and largely crystalline hafnia", "design": {"dopant": "Ca", "codopant": null, "share": 50, "cations": 4}, "added_cations_1e14_per_cm2": {"Ca": 3.63}, "method": "Learned potentials made this structure. NEP89 quenched the two films, and PET-MAD relaxed them, and then, with every mass set to 25 u, melted the middle of the stack at 5000 K, held it at 3200 K for 4.5 ps, cooled it to 1400 K in 9 ps and then to 100 K, and relaxed it. r²SCAN at 500 eV (PAW, Γ point, dipole correction) then relaxed it for up to 12 steps, towards 0.12 eV/Å. Atoms tagged 0 stayed where the potentials put them, and those tagged 2 moved as one body. The undoped stacks' and crystalline oxides' values were calculated beforehand in the DFT code, with the same PAW files. A threshold shift is the vacuum step of a blank, which is the same stack with a layer of HfO₂, less this stack's. The blank's layer has as many cations as this one. What HSE06 adds to the blank is taken from a blank with eight. No cell was tested for whether bonds still join the silica to the hafnia.", "check_against_measurements": "At this dose the method failed its check. With La, Al and Y, mean shifts from the blank were 0.165 V off, where predicting no shift gives 0.166, though the three came out in the measured order. From the stack with no layer, which wasn't the check's zero, they were 0.05 V off. The measured values were interpolated or scaled from other doses, and the other elements and quantities are unchecked at this one. No measured shift was compared for Ca.", "limits": "There is no silicon channel, gate metal or fixed charge, and the layer was put at the interface by hand. The potentials have no explicit long-range electrostatics. PET-MAD's energies favour large dipoles more than r²SCAN's do, so it probably exaggerates differences between layers. The slab's free faces can set its gap. The melt's height is fixed by an assumed volume for each oxide, which the added thickness mostly repeats.", "note": "This is one small glass. Its step scatters from glass to glass by 0.6 to 1.2 V, depending on the layer, so only the mean of many is a prediction. A state's shares are as the DFT code divides it among the atoms, and another division would give other shares.", "zero_of_the_shifts": "The blank only adds HfO₂ to HfO₂, which should shift nothing, yet its vacuum step lies 0.21 ± 0.05 V from that of the stack with no layer, for an unknown cause. So the zero of these shifts is unsure by about that much, and those from the blank were mostly more negative than the measured ones.", "threshold_shift_of_all_cells_V": {"mean": -0.455, "standard_error": 0.08, "cells": 128, "mean_from_the_stack_with_no_layer": -0.241}, "r2SCAN": {"vacuum_step_hafnia_less_silica_eV": -1.081, "slab_gap_eV": 3.749, "highest_filled_state_shares": {"O": 0.95, "Si": 0.03, "Hf": 0.0, "Ca": 0.02}, "lowest_empty_state_shares": {"O": 0.4, "Si": 0.0, "Hf": 0.6, "Ca": 0.0}, "threshold_shift_V": -0.189, "largest_force_left_eV_per_angstrom": 0.184, "dopants": {"Ca": {"effective_coordination_number": 4.63, "oxygen_bond_angstrom": 2.347, "share_of_its_oxygens_on_Si": 0.67, "share_of_its_oxygens_on_Hf": 0.5}}, "Si_O_Si_bridges": 42, "oxygens_on_one_Si": 12, "O_O_bonds": 0}, "structure_from_the_learned_potentials": {"cell_angstrom": [10.5, 10.5, 28.0], "elements": "O O Si Si O O O O O Si O O O Si Si Si O O Si O Si O O Si O Si O Si O O O O O O O Si Si O Si O Si Si Si O O O Si Si O Si O O O O Si O O Si O O O O O O Si O O O O O Si O Hf O O O O Hf Hf Hf O O O O O Hf O Hf O Hf O O O O Hf Hf O O Hf O O O Hf Hf Hf O O O O Hf O O Hf O O Hf Hf O O O O O O O O Hf O Hf O O O O Hf O O O Hf Hf O Hf O O Hf O Ca O Ca O O Ca O Ca", "tags": "01011100010100111110101100111011011000000010000101000001101110110101001122121222111121212111222212121112122211222112112212211112111212212221121211111111", "positions_angstrom": [[4.548, 9.423, 6.513], [9.819, 3.459, 9.595], [1.286, 8.733, 9.122], [0.328, 2.258, 10.078], [0.862, 5.399, 16.499], [3.49, 1.116, 11.025], [8.358, 1.677, 8.684], [8.595, 7.397, 7.977], [8.01, 4.345, 7.789], [4.813, 7.045, 10.281], [7.079, 8.586, 6.024], [2.167, 1.822, 13.265], [4.397, 6.359, 8.9], [4.321, 5.8, 7.404], [5.969, 8.742, 11.547], [9.958, 1.702, 15.7], [9.174, 9.207, 9.942], [7.097, 9.862, 14.838], [9.454, 7.575, 12.464], [0.946, 1.65, 8.666], [9.373, 7.632, 9.472], [2.76, 8.645, 8.435], [5.916, 1.434, 9.903], [4.294, 4.551, 11.898], [8.089, 6.135, 5.798], [7.242, 4.876, 6.444], [6.81, 10.042, 11.647], [4.389, 2.02, 10.04], [6.388, 7.354, 10.648], [6.336, 0.711, 5.542], [4.039, 6.086, 11.35], [10.404, 6.827, 13.541], [6.229, 2.314, 7.581], [4.408, 8.561, 10.841], [5.494, 4.729, 12.933], [0.662, 1.818, 7.055], [0.393, 9.435, 6.448], [3.767, 2.085, 8.515], [6.037, 2.273, 5.983], [2.039, 2.406, 6.479], [8.977, 3.139, 8.252], [6.831, 1.205, 8.582], [3.358, 0.803, 12.684], [0.237, 0.528, 6.149], [6.647, 10.227, 7.96], [4.456, 2.57, 5.842], [3.451, 2.866, 7.098], [10.236, 9.943, 10.949], [1.895, 8.942, 6.006], [1.69, 3.234, 12.669], [9.952, 2.892, 6.97], [6.951, 3.549, 5.472], [3.434, 4.455, 7.38], [9.718, 8.455, 5.854], [8.378, 7.651, 6.39], [4.547, 3.532, 10.671], [2.946, 4.264, 12.711], [3.227, 8.516, 6.861], [10.102, 1.051, 10.94], [0.61, 3.904, 13.635], [4.755, 1.192, 13.323], [3.613, 6.975, 6.533], [6.838, 3.302, 15.078], [8.78, 5.493, 16.552], [6.135, 9.835, 6.463], [9.178, 6.916, 10.968], [0.512, 7.299, 9.299], [10.168, 9.1, 12.344], [0.296, 9.447, 8.061], [5.799, 5.492, 6.838], [6.905, 8.397, 14.155], [1.269, 9.602, 10.456], [1.405, 0.025, 20.998], [5.24, 8.78, 20.519], [3.938, 3.357, 18.262], [0.036, 0.029, 22.471], [1.121, 6.937, 18.802], [9.242, 1.775, 22.099], [1.404, 7.026, 20.997], [9.242, 8.774, 22.101], [9.369, 3.208, 15.538], [6.325, 1.69, 16.903], [9.084, 6.919, 18.634], [5.593, 8.272, 13.144], [5.285, 7.028, 22.477], [7.534, 7.081, 17.279], [8.097, 0.025, 22.527], [4.866, 5.237, 18.246], [2.517, 1.775, 20.715], [10.241, 5.292, 18.29], [9.934, 0.617, 14.581], [8.312, 5.166, 13.702], [0.037, 7.028, 22.472], [8.096, 3.526, 22.526], [3.989, 8.774, 22.102], [6.653, 7.026, 21.004], [3.624, 5.348, 16.667], [10.489, 5.281, 20.514], [10.402, 8.64, 18.354], [7.765, 1.776, 20.715], [3.931, 0.129, 18.223], [8.67, 8.928, 17.25], [7.575, 3.446, 16.981], [1.404, 3.526, 20.998], [4.852, 8.908, 18.515], [8.096, 7.025, 22.528], [5.285, 0.027, 22.476], [7.765, 5.276, 20.714], [6.526, 0.0, 18.879], [5.075, 1.761, 18.475], [7.767, 8.775, 20.715], [5.285, 3.527, 22.478], [3.989, 5.275, 22.104], [1.15, 3.555, 18.809], [2.725, 9.867, 13.051], [3.99, 1.774, 22.104], [7.292, 10.365, 16.876], [6.331, 5.209, 16.83], [10.49, 8.78, 20.515], [5.239, 5.28, 20.52], [6.308, 6.936, 18.869], [0.036, 3.527, 22.47], [2.844, 3.526, 22.526], [3.764, 7.287, 18.222], [6.074, 8.74, 16.991], [10.478, 1.921, 18.445], [6.438, 3.528, 18.818], [6.654, 0.024, 21.004], [2.65, 7.599, 14.986], [8.949, 1.244, 17.039], [6.862, 7.15, 15.198], [2.844, 0.025, 22.526], [2.309, 6.944, 16.746], [10.489, 1.78, 20.513], [2.518, 8.776, 20.711], [0.652, 0.023, 18.865], [9.241, 5.275, 22.1], [6.653, 3.526, 21.004], [5.238, 1.781, 20.52], [6.581, 5.113, 14.509], [9.142, 3.532, 18.367], [2.844, 7.025, 22.525], [9.973, 5.106, 14.718], [2.517, 5.276, 20.713], [3.331, 7.78, 12.964], [1.306, 3.032, 11.093], [6.84, 1.156, 13.284], [8.054, 7.977, 13.119], [0.854, 1.862, 16.57], [0.996, 9.426, 14.521], [0.964, 8.574, 16.732], [2.366, 3.547, 16.687]]}, "structure_after_r2SCAN": {"cell_angstrom": [10.5, 10.5, 28.0], "elements": "O O Si Si O O O O O Si O O O Si Si Si O O Si O Si O O Si O Si O Si O O O O O O O Si Si O Si O Si Si Si O O O Si Si O Si O O O O Si O O Si O O O O O O Si O O O O O Si O Hf O O O O Hf Hf Hf O O O O O Hf O Hf O Hf O O O O Hf Hf O O Hf O O O Hf Hf Hf O O O O Hf O O Hf O O Hf Hf O O O O O O O O Hf O Hf O O O O Hf O O O Hf Hf O Hf O O Hf O Ca O Ca O O Ca O Ca", "tags": "01011100010100111110101100111011011000000010000101000001101110110101001122121222111121212111222212121112122211222112112212211112111212212221121211111111", "positions_angstrom": [[4.548, 9.423, 6.513], [9.808, 3.398, 9.624], [1.286, 8.733, 9.122], [0.244, 2.124, 10.082], [0.437, 5.008, 16.213], [3.552, 1.166, 11.078], [8.358, 1.677, 8.684], [8.595, 7.397, 7.977], [8.01, 4.345, 7.789], [4.809, 7.117, 10.217], [7.079, 8.586, 6.024], [2.601, 2.106, 13.378], [4.397, 6.359, 8.9], [4.321, 5.8, 7.404], [5.991, 8.785, 11.382], [9.53, 1.338, 15.36], [9.164, 9.103, 9.947], [6.962, 9.525, 14.684], [9.397, 7.317, 12.346], [0.946, 1.65, 8.666], [9.368, 7.557, 9.44], [2.76, 8.645, 8.435], [5.919, 1.509, 9.902], [4.032, 4.656, 11.759], [8.089, 6.135, 5.798], [7.242, 4.876, 6.444], [6.934, 10.004, 11.472], [4.38, 2.067, 10.033], [6.392, 7.389, 10.505], [6.336, 0.711, 5.542], [4.013, 6.231, 11.324], [10.231, 6.418, 13.381], [6.229, 2.314, 7.581], [4.432, 8.669, 10.682], [5.089, 4.571, 12.932], [0.662, 1.818, 7.055], [0.393, 9.435, 6.448], [3.767, 2.085, 8.515], [6.037, 2.273, 5.983], [2.039, 2.406, 6.479], [8.977, 3.139, 8.252], [6.831, 1.205, 8.582], [3.45, 0.808, 12.722], [0.237, 0.528, 6.149], [6.647, 10.227, 7.96], [4.456, 2.57, 5.842], [3.451, 2.866, 7.098], [10.204, 9.807, 10.983], [1.895, 8.942, 6.006], [1.679, 3.21, 12.633], [9.952, 2.892, 6.97], [6.951, 3.549, 5.472], [3.434, 4.455, 7.38], [9.718, 8.455, 5.854], [8.378, 7.651, 6.39], [4.383, 3.627, 10.564], [2.55, 4.543, 12.365], [3.227, 8.516, 6.861], [9.988, 0.908, 10.915], [0.565, 3.576, 13.713], [4.894, 0.771, 13.322], [3.613, 6.975, 6.533], [6.598, 2.872, 14.804], [8.312, 5.1, 16.194], [6.135, 9.835, 6.463], [9.115, 6.722, 10.835], [0.512, 7.299, 9.299], [10.196, 8.81, 12.296], [0.296, 9.447, 8.061], [5.799, 5.492, 6.838], [6.787, 8.103, 13.948], [1.26, 9.576, 10.472], [0.795, -0.465, 20.662], [4.63, 8.289, 20.183], [3.378, 2.885, 17.731], [-0.573, -0.461, 22.135], [0.608, 6.464, 18.487], [8.632, 1.285, 21.762], [0.795, 6.535, 20.661], [8.632, 8.283, 21.765], [9.106, 2.882, 15.328], [5.821, 1.249, 16.635], [8.579, 6.421, 18.339], [5.531, 8.21, 12.91], [4.675, 6.538, 22.141], [7.052, 6.658, 17.023], [7.487, -0.465, 22.191], [4.315, 4.768, 17.851], [1.907, 1.285, 20.378], [9.772, 4.814, 17.962], [9.441, 0.415, 14.103], [8.046, 4.753, 13.354], [-0.572, 6.538, 22.136], [7.487, 3.036, 22.189], [3.38, 8.284, 21.766], [6.044, 6.535, 20.667], [3.152, 4.947, 16.224], [9.88, 4.791, 20.178], [9.898, 8.155, 18.053], [7.155, 1.285, 20.379], [3.37, -0.361, 17.822], [8.138, 8.524, 17.124], [7.062, 2.951, 16.755], [0.795, 3.035, 20.662], [4.329, 8.446, 18.158], [7.486, 6.534, 22.192], [4.676, -0.463, 22.14], [7.156, 4.786, 20.378], [5.911, -0.477, 18.579], [4.458, 1.297, 18.124], [7.158, 8.284, 20.379], [4.676, 3.037, 22.141], [3.379, 4.785, 21.767], [0.618, 3.079, 18.478], [2.504, 10.04, 13.053], [3.38, 1.284, 21.768], [6.798, 9.945, 16.646], [5.878, 4.772, 16.529], [9.881, 8.29, 20.179], [4.629, 4.79, 20.184], [5.744, 6.482, 18.536], [-0.573, 3.036, 22.134], [2.235, 3.036, 22.189], [3.238, 6.806, 17.899], [5.58, 8.303, 16.644], [10.017, 1.454, 18.099], [5.831, 3.066, 18.5], [6.044, -0.466, 20.668], [2.429, 7.548, 14.833], [8.475, 0.848, 16.652], [6.619, 6.806, 14.905], [2.235, -0.465, 22.19], [1.864, 6.566, 16.392], [9.88, 1.29, 20.176], [1.908, 8.286, 20.375], [0.142, -0.456, 18.539], [8.631, 4.785, 21.764], [6.044, 3.036, 20.667], [4.629, 1.29, 20.183], [6.395, 4.742, 14.328], [8.627, 3.063, 18.08], [2.234, 6.535, 22.188], [9.639, 4.758, 14.49], [1.907, 4.786, 20.377], [3.231, 7.959, 12.859], [1.242, 2.739, 11.162], [7.016, 0.952, 13.202], [8.001, 7.755, 12.981], [0.448, 1.247, 16.206], [0.817, 9.391, 14.513], [0.379, 8.074, 16.377], [1.935, 3.098, 15.927]]}, "run_times": ["melt and quench of 2 cells with the learned potential PET-MAD, 64 runs (152 atoms): 1,801 to 5,402 s each on 4 vCPUs (AMD EPYC, Intel Xeon).", "r²SCAN relaxation, 128 runs (152 atoms): 85 to 883 s each on 16 vCPUs (AMD EPYC, Intel Xeon).", "HSE06 single point, 4 runs (152 atoms): 352 to 643 s each on 16 vCPUs (AMD EPYC, Intel Xeon)."]}